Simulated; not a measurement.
{"formula": "Ca4Ru6O19", "space_group": "I23", "property": "magnetic ordering temperature, exchange couplings and magnons", "method": {"name": "r²SCAN linear response, with a classical Monte Carlo", "program": "The DFT code and UppASD 6.0.2"}, "notes": ["These values belong to the calculated collinear order, which may well not be the real one, and another order would have others.", "The spins are turned slightly, with all the electrons free to relax, and the energy is mapped on E = −Σ J e·e over pairs of unit vectors, so a positive J favours parallel spins.", "The model leaves out anisotropy, which can hold a collinear order against a small gain.", "The Curie–Weiss temperature is much rougher than an ordering temperature, and can have the wrong sign where couplings compete.", "A coupling's neighbours are the number of such pairs that an atom of its first site has, on average.", "With the same couplings, quantum spins S would have mean-field and Curie–Weiss temperatures (S + 1)/S times as large as these classical ones.", "An element's sites are numbered as they come in the structure.", "The remaining notes are on the crystal's structure and ground state.", "r²SCAN can choose the wrong magnetic order, or give one to a crystal that really has none."], "caution": "Some of these results are doubtful; see the notes after them.", "structure": {"cell": {"a": 9.072}, "sites": [["Ca", "8c", 0.1437, 0.1437, 0.1437], ["Ru", "12e", 0.165, 0.5, 0], ["O", "2a", 0, 0, 0], ["O", "12d", 0.3622, 0, 0], ["O", "24f", 0.0095, 0.2846, 0.3288]], "relaxed_in": "r²SCAN", "starting_structure": "a calculated one from the Alexandria database"}, "values": {"neel_temperature_K": null, "mean_field_temperature_K": null, "curie_weiss_temperature_K": -788, "model_keeps_the_order": false, "magnon_bandwidth_meV": null, "mean_spins_with_what_they_induce_μB": {"Ru": 2.44}, "chief_couplings": [{"pair": "Ru–Ru", "distance_Å": 2.99, "neighbours": 1, "spins": "opposed", "J_meV": -96.1}, {"pair": "Ru–Ru", "distance_Å": 3.39, "neighbours": 4, "spins": "half opposed", "J_meV": {"from": -22.4, "to": -15.3}}, {"pair": "Ru–Ru", "distance_Å": 5.66, "neighbours": 8, "spins": "half opposed", "J_meV": {"from": 0.6, "to": 2.6}}, {"pair": "Ru–Ru", "distance_Å": 6.08, "neighbours": 1, "spins": "opposed", "J_meV": -46.4}, {"pair": "Ru–Ru", "distance_Å": 6.22, "neighbours": 1, "spins": "parallel", "J_meV": 3.1}, {"pair": "Ru–Ru", "distance_Å": 6.22, "neighbours": 3, "spins": "67% opposed", "J_meV": 1.3}]}, "ground_state": {"method": "r²SCAN", "program": "dft", "energy_above_hull_meV_per_atom": 60, "magnetic_order": "antiferromagnetic"}, "notes_on_the_results": {"notes": ["In this calculation it is an insulator. The moment on O3 (0.23 μB) counts as induced, and not as a spin. Induced moments are by Hirshfeld's partitioning.", "All of one atom's couplings add up to: Ru +153 meV. In such a sum each counts as positive where it favours this order. The model fades them out between 7 and 14 Å, and each sum is of the faded ones, though the chief couplings are given whole. Pairs that the crystal's symmetry relates have different couplings in this order, which no Heisenberg model on a rigid lattice would give. One cause may be that the order strains the cell, so that the pairs' lengths differ from those listed by up to 0.02 Å. The couplings are therefore averaged for all but the magnons, and then add up to: Ru +140 meV. In the model, parallel spins lie 172 meV per spin above this order, with the structure held.", "Cooled in UppASD, the model ends in a spiral or canted state, 1.3 meV per spin below this order. That gain is 1.8% of the cooled state's energy. In that state the Ru–Ru pairs at 3.39 Å that are opposed in this order have a mean cosine of 0.00, and the Ru–Ru pairs at 3.39 Å that are parallel in this order have a mean cosine of 0.00.", "In a classical Monte Carlo (UppASD) the cooled state orders at 26 K, against 553 K in mean field. Since that state isn't the collinear order that was calculated, neither of its temperatures is given as a value. Couplings from small turns may not hold so far from the calculated order, so they suggest only that turning some spins would lower it. Many other orders have almost the same energy, and the order in which the simulated sample began may only be frozen in, so the Monte Carlo's figure is an upper bound.", "The response is on a k-mesh of 54 points, with a smearing of 0.05 eV.", "The remaining notes are on the crystal's structure and ground state.", "In its magnetic order, a distortion shifts atoms by up to 0.02 Å, which is averaged out in the structure that is given.", "Without a U, the gap in r²SCAN of a compound with moments on an open d shell can be several times too narrow.", "The ground state leaves out spin–orbit coupling, which is strong on Ru, and can change or remove the moments, and with them the order and any gap."]}, "run_times": {"this_property": ["r²SCAN single point (58 atoms, 3×3×3 k-mesh, spin-polarised, light settings): 19 s on 16 vCPUs (AMD EPYC).", "r²SCAN single point with exchange couplings (58 atoms, 54 k-points, spin-polarised): 32 min on 16 vCPUs (Intel Xeon).", "UppASD, classical Heisenberg Monte Carlo temperature scan with the model's ground state and spin waves (12 spins and 1,014 couplings per cell, supercells of some thousands of spins): 3.3 min on 2 vCPUs (AMD EPYC).", "Together these used 8.8 vCPU-hours."]}}